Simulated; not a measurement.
{"subject": "A step of wet etching: the Si–C bond of SiF₃–C(SiH₃)₃, attacked in water by F⁻, with 3 further water molecules", "context": "The cluster is a free molecule that stands for one site of SiC or SiCO, with no lattice to hold it. The etchant is met in ammonium fluoride and buffered HF. Clusters and etchants are crossed systematically, so this needn't be a workable etch, and one step's rate isn't a film's etch rate.", "cluster_smiles": "F[Si:1](F)(F)[C:2]([SiH3])([SiH3])[SiH3]", "etchant_smiles": "[F-:3]", "numbered_atoms": "1 is the centre, 2 leaves it, and 3 or an atom like it attacks. Protons on N, O, S and halogens are free to move, so the names are of the starting forms.", "total_charge": -1, "method": {"search": "A learned potential (OrbMol-v2), with a correction for the solvent that we fitted to DFT, searched at random for the complexes, intermediates and saddles, with protons passing directly or by way of the other molecules. It kept only paths on which the named etchant breaks the named bond, though a water may bind the centre too, and which leave the cluster's other bonds whole. So an attack by another of the molecules, on another bond or on a capping group may be faster. Most of that search ran on a quicker network that we taught to copy the potential, which then refined the lowest. All structures are closed shells, so no path by way of radicals, or of the solid's own electrons and holes, was searched.", "structures_and_vibrations": "B3LYP-D4 in PySCF, in a C-PCM continuum of water with SMD's radii (but at least 2 Å for metals), then converged the lowest candidates, followed each saddle downhill to both its ends by relaxations in short steps, and gave the vibrations, by differences of its forces. Its basis is def2-SVP on H to F, and def2-TZVP on heavier atoms without the main groups' f functions, with diffuse functions on N, chalcogens and halogens. Every structure, vibration and energy here is from DFT or beyond. ", "energies": "Final energies are single points by PySCF, in the def2-TZVPD basis with density fitting, in SMD's continuum of water at 25 °C, with SMD18's radii for Br and I and at least 2 Å for each metal. Elements past Kr have def2's scalar-relativistic core potentials, and there is no other relativity, no spin–orbit coupling and no counterpoise correction. The second continuum is C-PCM, with 1.2 times the van der Waals radii (1.32 Å for H, and at least 2.4 Å for metals) and no surface tensions. The values in a vacuum are on the same structures. There most ions with two or more negative charges don't bind their last electrons, which only the basis holds in. CCSD(T) is a composite estimate of its basis limit in a vacuum, with ωB97M-V's solvation energy added: Hartree–Fock in quadruple zeta, MP2's correlation extrapolated from triple and quadruple zeta (both by PySCF), and Psi4's DLPNO-CCSD(T) less its local MP2 in triple zeta, with its normal cut-offs, but for a tight one on pairs and looser ones on triples. The bases are jun-cc-pV(n+d)Z for H, B to F and Al to Cl, cc-pwCVnZ for the d block, and aug-cc-pwCVnZ less its highest diffuse shell for the heavier p block, with core potentials from Cu on. The d block's outer cores and the heavier p block's d shells are correlated, and other cores are frozen. On 14 small reactions of ours, the local approximation was 0.014 eV (0.6% of their mean size) from canonical CCSD(T) on average, and at most 0.04 eV (3%), and bound every complex a little too weakly.", "charges_and_bond_orders": "Charges, Wiberg's bond orders (both in intrinsic atomic orbitals) and frontier levels are ωB97M-V's in SMD. Atoms are numbered by their lines in that point's own structure, and angles are in degrees.", "free_energies": "A free energy adds to each method's energy the zero-point and thermal terms of a rigid rotor and harmonic oscillator, with Grimme's free-rotor entropy for soft modes, at 1 mol/L. Each state is the lowest arrangement that was found for it, with no symmetry number or entropy of conformers, so values are for one bond. Changes of conformer and of hydrogen bonds, the moves of protons away from an intermediate's centre or within the reactants' and products' complexes, and a metal's uptake of water are all taken to be fast.", "barriers_and_rates": "The barrier is the largest rise in free energy along the path, from the separate reactants, their complex, or any intermediate that is reached before that rise's top. B3LYP-D4, with estimated thermal terms, judges which minima off the path are so reached. But where such a minimum seemed deep enough to raise the barrier, and its way in lay within about 30 kJ/mol of that top, ωB97M-V at 25 °C settles it for all methods. Every method's barrier is along the path that is lowest by ωB97M-V, which needn't be its own lowest. Rates are Eyring's, with no tunnelling or recrossing. The continuum is that of pure water at 25 °C at every temperature, which is a rough stand-in for a hot or concentrated bath, and its own entropy is counted in the energy. Bringing molecules together costs a gas's entropy here, so a barrier from the separate reactants probably grows too fast with temperature, by roughly 15 kJ/mol in 100 K, and these rates give no reliable activation energy."}, "known_errors": "These calculations missed their check against measurements, in every method. On 31 measured rates of molecules in water, ωB97M-V's barriers are 13 kJ/mol (17%) off on average, which is over a hundredfold in rate. It orders 49 of 53 clearly different pairs of molecules' rates rightly, but its differences are about as far off as the measured ones are large. Against 19 etch rates of Si, Ge and their compounds, each taken as one site's barrier, it's 27 kJ/mol (30%) off, and orders only 16 of 21 clear pairs rightly, so it doesn't predict selectivities. Its 22 activation energies are 30 kJ/mol (51%) too low on average. No molecule tested an oxidation, fluoride's attack on Si, or any bond of Si or Ge but Si–O, and nothing tested HfO₂, ZrO₂, a low-k film or any III–V compound but AlN. In our own tests, three new searches in place of the one, with an earlier and less thorough way of following them up, moved 102 barriers by 4 kJ/mol (6%) on average, 13 of them by over 10, and by at most 26. Converging and vibrating the structures again in a triple-zeta basis on every atom moved 21 smaller cases' barriers by 1.2 kJ/mol (1.4%) on average, and by at most 4. The forces leave out the grid's response. Adding it, on a finer grid, moved 34 structures' free energies by 0.3 kJ/mol on average (0.4% of a typical barrier), and by at most 3.", "separate_reactants": {"about": "The zero of every level is the cluster alone at 1 mol/L, and the etchant together with its waters at 1 mol/L, each in the continuum.", "cluster": {"centre": "Si2", "centre's_charge": 2.01, "centre's_neighbours": [{"atoms": "Si2–C5", "group": "C(Si)(Si)(Si), which leaves", "length_ang": 1.812, "bond_order": 0.81, "charge": -1.49}, {"atoms": "Si2–F1", "group": "F", "length_ang": 1.596, "bond_order": 0.66, "charge": -0.56, "hydrogen_bonds_accepted": 0, "angle_from_the_leaving_atom": 113}, {"atoms": "Si2–F3", "group": "F", "length_ang": 1.596, "bond_order": 0.66, "charge": -0.56, "hydrogen_bonds_accepted": 0, "angle_from_the_leaving_atom": 113}, {"atoms": "Si2–F4", "group": "F", "length_ang": 1.596, "bond_order": 0.66, "charge": -0.56, "hydrogen_bonds_accepted": 0, "angle_from_the_leaving_atom": 113}], "highest_filled_eV": -11.142, "lowest_empty_eV": 0.805}, "etchant_with_its_waters": {"molecules": "F⁻ + 3 H₂O", "highest_filled_eV": -11.043, "imaginary_modes_counted_as_real_per_cm": ["44i"]}}, "mechanism": "associative: the centre takes a new group, and the bond breaks afterwards", "lowest_path_found": [{"point": "the reactants' complex", "molecules": "Si₄CH₉F₃ + F⁻ + 3 H₂O", "free_energy_at_25_C_kJ_per_mol": {"ωB97M-V": 37.6, "PBE0-D3(BJ)": 37.7, "r²SCAN-D4": 35.0, "LC-ωPBE-D3(BJ)": 38.9, "ωB97M-V in C-PCM": 46.0}, "energy_without_thermal_terms_by_ωB97M-V_kJ_per_mol": -20.0, "centre": "Si2", "centre's_charge": 2.0, "centre's_neighbours": [{"atoms": "Si2–C5", "group": "C(Si)(Si)(Si), which leaves", "length_ang": 1.813, "bond_order": 0.81, "charge": -1.48}, {"atoms": "Si2–F1", "group": "F", "length_ang": 1.597, "bond_order": 0.65, "charge": -0.56, "hydrogen_bonds_accepted": 0, "angle_from_the_leaving_atom": 113}, {"atoms": "Si2–F3", "group": "F", "length_ang": 1.596, "bond_order": 0.66, "charge": -0.56, "hydrogen_bonds_accepted": 0, "angle_from_the_leaving_atom": 113}, {"atoms": "Si2–F4", "group": "F", "length_ang": 1.594, "bond_order": 0.66, "charge": -0.56, "hydrogen_bonds_accepted": 0, "angle_from_the_leaving_atom": 113}], "imaginary_modes_counted_as_real_per_cm": ["16i"]}, {"point": "held point 1", "what": "No lower saddle was found for this part, in which Si2–F9 forms. In its place this is the structure relaxed with Si2–F9 held apart, from which DFT falls to the bonded side when it's let go.", "force_left_on_that_bond_eV_per_ang": 0.06, "free_energy_at_25_C_kJ_per_mol": {"ωB97M-V": 36.9, "PBE0-D3(BJ)": 40.9, "r²SCAN-D4": 35.0, "LC-ωPBE-D3(BJ)": 41.8, "ωB97M-V in C-PCM": 45.1}, "energy_without_thermal_terms_by_ωB97M-V_kJ_per_mol": -22.0, "note": "By ωB97M-V, with the thermal terms, it lies under a neighbouring minimum, and so is no barrier from that side.", "centre": "Si2", "centre's_charge": 1.99, "centre's_neighbours": [{"atoms": "Si2–C5", "group": "C(Si)(Si)(Si), which leaves", "length_ang": 1.82, "bond_order": 0.81, "charge": -1.47}, {"atoms": "Si2–F1", "group": "F", "length_ang": 1.604, "bond_order": 0.64, "charge": -0.57, "hydrogen_bonds_accepted": 0, "angle_from_the_leaving_atom": 111}, {"atoms": "Si2–F3", "group": "F", "length_ang": 1.596, "bond_order": 0.66, "charge": -0.56, "hydrogen_bonds_accepted": 0, "angle_from_the_leaving_atom": 114}, {"atoms": "Si2–F4", "group": "F", "length_ang": 1.592, "bond_order": 0.66, "charge": -0.56, "hydrogen_bonds_accepted": 0, "angle_from_the_leaving_atom": 116}, {"atoms": "Si2–F9", "group": "F", "length_ang": 3.278, "bond_order": 0, "charge": -0.67, "hydrogen_bonds_accepted": 3, "angle_from_the_leaving_atom": 86}], "other_imaginary_modes_counted_as_real_per_cm": ["3i"]}, {"point": "intermediate 1", "what": "an adduct", "molecules": "Si₄CH₉F₄⁻ + 3 H₂O", "free_energy_at_25_C_kJ_per_mol": {"ωB97M-V": -19.3, "PBE0-D3(BJ)": -8.1, "r²SCAN-D4": -17.9, "LC-ωPBE-D3(BJ)": -9.4, "ωB97M-V in C-PCM": -22.7}, "energy_without_thermal_terms_by_ωB97M-V_kJ_per_mol": -89.3, "centre": "Si2", "centre's_charge": 1.93, "centre's_neighbours": [{"atoms": "Si2–C5", "group": "C(Si)(Si)(Si), which leaves", "length_ang": 1.876, "bond_order": 0.72, "charge": -1.45}, {"atoms": "Si2–F1", "group": "F", "length_ang": 1.639, "bond_order": 0.61, "charge": -0.59, "hydrogen_bonds_accepted": 0, "angle_from_the_leaving_atom": 120}, {"atoms": "Si2–F3", "group": "F", "length_ang": 1.643, "bond_order": 0.6, "charge": -0.59, "hydrogen_bonds_accepted": 0, "angle_from_the_leaving_atom": 120}, {"atoms": "Si2–F4", "group": "F", "length_ang": 1.72, "bond_order": 0.49, "charge": -0.61, "hydrogen_bonds_accepted": 1, "angle_from_the_leaving_atom": 95}, {"atoms": "Si2–F9", "group": "F", "length_ang": 1.73, "bond_order": 0.48, "charge": -0.61, "hydrogen_bonds_accepted": 1, "angle_from_the_leaving_atom": 94}]}, {"point": "saddle 1", "what": "Between the two ends of its descents, Si2–O10 forms.", "unstable_mode_per_cm": "58i", "that_mode_mostly_changes": ["Si2–O10"], "free_energy_at_25_C_kJ_per_mol": {"ωB97M-V": -4.9, "PBE0-D3(BJ)": 9.4, "r²SCAN-D4": -3.3, "LC-ωPBE-D3(BJ)": 6.8, "ωB97M-V in C-PCM": -8.8}, "energy_without_thermal_terms_by_ωB97M-V_kJ_per_mol": -76.9, "centre": "Si2", "centre's_charge": 1.93, "centre's_neighbours": [{"atoms": "Si2–C5", "group": "C(Si)(Si)(Si), which leaves", "length_ang": 1.887, "bond_order": 0.69, "charge": -1.45}, {"atoms": "Si2–F1", "group": "F", "length_ang": 1.662, "bond_order": 0.57, "charge": -0.61, "hydrogen_bonds_accepted": 0, "angle_from_the_leaving_atom": 108}, {"atoms": "Si2–F3", "group": "F", "length_ang": 1.667, "bond_order": 0.56, "charge": -0.61, "hydrogen_bonds_accepted": 0, "angle_from_the_leaving_atom": 107}, {"atoms": "Si2–F4", "group": "F", "length_ang": 1.687, "bond_order": 0.53, "charge": -0.62, "hydrogen_bonds_accepted": 0, "angle_from_the_leaving_atom": 100}, {"atoms": "Si2–F9", "group": "F", "length_ang": 1.715, "bond_order": 0.5, "charge": -0.6, "hydrogen_bonds_accepted": 1, "angle_from_the_leaving_atom": 99}, {"atoms": "Si2–O10", "group": "OH₂", "length_ang": 2.96, "bond_order": 0.07, "charge": -0.81, "hydrogen_bonds_accepted": 0, "angle_from_the_leaving_atom": 178}]}, {"point": "intermediate 2", "what": "an adduct", "molecules": "Si₄CH₁₁OF₄⁻ + 2 H₂O", "free_energy_at_25_C_kJ_per_mol": {"ωB97M-V": -11.5, "PBE0-D3(BJ)": 5.8, "r²SCAN-D4": -10.9, "LC-ωPBE-D3(BJ)": 1.9, "ωB97M-V in C-PCM": -15.4}, "energy_without_thermal_terms_by_ωB97M-V_kJ_per_mol": -96.1, "centre": "Si2", "centre's_charge": 1.89, "centre's_neighbours": [{"atoms": "Si2–C5", "group": "C(Si)(Si)(Si), which leaves", "length_ang": 1.951, "bond_order": 0.63, "charge": -1.43}, {"atoms": "Si2–F1", "group": "F", "length_ang": 1.694, "bond_order": 0.51, "charge": -0.64, "hydrogen_bonds_accepted": 0, "angle_from_the_leaving_atom": 97}, {"atoms": "Si2–F3", "group": "F", "length_ang": 1.699, "bond_order": 0.5, "charge": -0.63, "hydrogen_bonds_accepted": 0, "angle_from_the_leaving_atom": 97}, {"atoms": "Si2–F4", "group": "F", "length_ang": 1.699, "bond_order": 0.51, "charge": -0.63, "hydrogen_bonds_accepted": 0, "angle_from_the_leaving_atom": 96}, {"atoms": "Si2–F9", "group": "F", "length_ang": 1.733, "bond_order": 0.47, "charge": -0.6, "hydrogen_bonds_accepted": 1, "angle_from_the_leaving_atom": 94}, {"atoms": "Si2–O10", "group": "OH₂", "length_ang": 1.997, "bond_order": 0.35, "charge": -0.69, "hydrogen_bonds_accepted": 0, "angle_from_the_leaving_atom": 179}]}, {"point": "held point 2", "what": "No lower saddle was found for this part, in which Si2–C5 breaks. In its place this is the structure relaxed with Si2–C5 held apart, from which DFT falls to the bonded side when it's let go.", "force_left_on_that_bond_eV_per_ang": 0.13, "free_energy_at_25_C_kJ_per_mol": {"ωB97M-V": 74.6, "PBE0-D3(BJ)": 81.6, "r²SCAN-D4": 63.5, "LC-ωPBE-D3(BJ)": 95.1, "ωB97M-V in C-PCM": 73.6}, "energy_without_thermal_terms_by_ωB97M-V_kJ_per_mol": 6.2, "centre": "Si2", "centre's_charge": 2.06, "centre's_neighbours": [{"atoms": "Si2–C5", "group": "C(Si)(Si)(Si), which leaves", "length_ang": 3.466, "bond_order": 0.04, "charge": -1.53}, {"atoms": "Si2–F1", "group": "F", "length_ang": 1.651, "bond_order": 0.56, "charge": -0.61, "hydrogen_bonds_accepted": 0, "angle_from_the_leaving_atom": 79}, {"atoms": "Si2–F3", "group": "F", "length_ang": 1.646, "bond_order": 0.59, "charge": -0.6, "hydrogen_bonds_accepted": 0, "angle_from_the_leaving_atom": 78}, {"atoms": "Si2–F4", "group": "F", "length_ang": 1.627, "bond_order": 0.59, "charge": -0.61, "hydrogen_bonds_accepted": 0, "angle_from_the_leaving_atom": 178}, {"atoms": "Si2–F9", "group": "F", "length_ang": 1.652, "bond_order": 0.56, "charge": -0.62, "hydrogen_bonds_accepted": 0, "angle_from_the_leaving_atom": 83}, {"atoms": "Si2–O10", "group": "OH₂", "length_ang": 1.76, "bond_order": 0.52, "charge": -0.71, "hydrogen_bonds_accepted": 0, "angle_from_the_leaving_atom": 79}]}, {"point": "intermediate 3", "what": "an intermediate with the bond broken and a new group on the centre", "molecules": "SiH₂OF₄ + Si₃CH₉⁻ + 2 H₂O", "free_energy_at_25_C_kJ_per_mol": {"ωB97M-V": 62.6, "PBE0-D3(BJ)": 58.0, "r²SCAN-D4": 42.5, "LC-ωPBE-D3(BJ)": 77.6, "ωB97M-V in C-PCM": 57.1}, "energy_without_thermal_terms_by_ωB97M-V_kJ_per_mol": -1.6, "centre": "Si2", "centre's_charge": 2.1, "centre's_neighbours": [{"atoms": "Si2–C5", "group": "C(Si)(Si)(Si), which leaves", "length_ang": 5.638, "bond_order": 0, "charge": -1.52}, {"atoms": "Si2–F1", "group": "F", "length_ang": 1.655, "bond_order": 0.57, "charge": -0.62, "hydrogen_bonds_accepted": 0, "angle_from_the_leaving_atom": 145}, {"atoms": "Si2–F3", "group": "F", "length_ang": 1.619, "bond_order": 0.61, "charge": -0.59, "hydrogen_bonds_accepted": 0, "angle_from_the_leaving_atom": 89}, {"atoms": "Si2–F4", "group": "F", "length_ang": 1.618, "bond_order": 0.61, "charge": -0.59, "hydrogen_bonds_accepted": 0, "angle_from_the_leaving_atom": 116}, {"atoms": "Si2–F9", "group": "F", "length_ang": 1.619, "bond_order": 0.61, "charge": -0.59, "hydrogen_bonds_accepted": 0, "angle_from_the_leaving_atom": 56}, {"atoms": "Si2–O11", "group": "OH₂", "length_ang": 1.833, "bond_order": 0.46, "charge": -0.71, "hydrogen_bonds_accepted": 0, "angle_from_the_leaving_atom": 38}], "imaginary_modes_counted_as_real_per_cm": ["8i"]}, {"point": "saddle 2", "what": "Between the two ends of its descents, H23 moves from O10 to O12, H25 moves from O11 to O10 and H26 moves from O12 to C5.", "unstable_mode_per_cm": "490i", "that_mode_mostly_changes": ["O11–H25", "O10–H25"], "free_energy_at_25_C_kJ_per_mol": {"ωB97M-V": 66.7, "PBE0-D3(BJ)": 58.6, "r²SCAN-D4": 42.3, "LC-ωPBE-D3(BJ)": 78.7, "ωB97M-V in C-PCM": 61.9}, "energy_without_thermal_terms_by_ωB97M-V_kJ_per_mol": 5.2, "centre": "Si2", "centre's_charge": 2.08, "centre's_neighbours": [{"atoms": "Si2–C5", "group": "C(Si)(Si)(Si), which leaves", "length_ang": 5.716, "bond_order": 0, "charge": -1.52}, {"atoms": "Si2–F1", "group": "F", "length_ang": 1.628, "bond_order": 0.6, "charge": -0.6, "hydrogen_bonds_accepted": 0, "angle_from_the_leaving_atom": 114}, {"atoms": "Si2–F3", "group": "F", "length_ang": 1.626, "bond_order": 0.6, "charge": -0.6, "hydrogen_bonds_accepted": 0, "angle_from_the_leaving_atom": 60}, {"atoms": "Si2–F4", "group": "F", "length_ang": 1.628, "bond_order": 0.6, "charge": -0.6, "hydrogen_bonds_accepted": 0, "angle_from_the_leaving_atom": 91}, {"atoms": "Si2–F9", "group": "F", "length_ang": 1.668, "bond_order": 0.56, "charge": -0.63, "hydrogen_bonds_accepted": 0, "angle_from_the_leaving_atom": 149}, {"atoms": "Si2–O11", "group": "OH₂", "length_ang": 1.782, "bond_order": 0.51, "charge": -0.77, "hydrogen_bonds_accepted": 0, "angle_from_the_leaving_atom": 35}], "other_changing_bonds": [{"atoms": "O10–H23", "length_ang": 1.031, "bond_order": 0.64}, {"atoms": "O10–H25", "length_ang": 1.207, "bond_order": 0.42}, {"atoms": "O11–H25", "length_ang": 1.205, "bond_order": 0.42}, {"atoms": "O12–H23", "length_ang": 1.527, "bond_order": 0.2}, {"atoms": "O12–H26", "length_ang": 1.034, "bond_order": 0.67}]}, {"point": "the products' complex", "molecules": "SiHOF₄⁻ + Si₃CH₁₀ + 2 H₂O", "free_energy_at_25_C_kJ_per_mol": {"ωB97M-V": -102.5, "PBE0-D3(BJ)": -89.3, "r²SCAN-D4": -105.0, "LC-ωPBE-D3(BJ)": -89.6, "ωB97M-V in C-PCM": -104.4}, "energy_without_thermal_terms_by_ωB97M-V_kJ_per_mol": -173.3, "centre": "Si2", "centre's_charge": 2.03, "centre's_neighbours": [{"atoms": "Si2–C5", "group": "CH(Si)(Si)(Si), which leaves", "length_ang": 4.016, "bond_order": 0, "charge": -1.25}, {"atoms": "Si2–F1", "group": "F", "length_ang": 1.64, "bond_order": 0.58, "charge": -0.6, "hydrogen_bonds_accepted": 0}, {"atoms": "Si2–F3", "group": "F", "length_ang": 1.688, "bond_order": 0.52, "charge": -0.65, "hydrogen_bonds_accepted": 0}, {"atoms": "Si2–F4", "group": "F", "length_ang": 1.641, "bond_order": 0.59, "charge": -0.61, "hydrogen_bonds_accepted": 0}, {"atoms": "Si2–F9", "group": "F", "length_ang": 1.726, "bond_order": 0.48, "charge": -0.62, "hydrogen_bonds_accepted": 1}, {"atoms": "Si2–O12", "group": "OH", "length_ang": 1.644, "bond_order": 0.75, "charge": -0.94, "hydrogen_bonds_accepted": 0}]}], "barrier": {"at_25_C_kJ_per_mol": {"ωB97M-V": 94.0, "PBE0-D3(BJ)": 89.8, "r²SCAN-D4": 81.4, "LC-ωPBE-D3(BJ)": 104.5, "ωB97M-V in C-PCM": 96.3}, "range_over_the_methods_kJ_per_mol": 23.1, "that_range_as_percent_of_ωB97M-V's_barrier": 25, "by_ωB97M-V_it_runs": "from intermediate 1 to held point 2", "its_parts_by_ωB97M-V_kJ_per_mol": {"energy_in_a_vacuum": 130.7, "the_continuum": -35.2, "zero_point_energy": -4.7, "thermal_enthalpy": -2.9, "minus_T_times_entropy": 6.0}, "the_same_rise_by_the_structures'_B3LYP-D4_kJ_per_mol": 107.5}, "rates": [{"celsius": 25, "barrier_by_ωB97M-V_kJ_per_mol": 94.0, "log10_of_the_rate_per_second_with_1_mol_per_L_of_etchant": {"ωB97M-V": -3.7, "PBE0-D3(BJ)": -2.9, "r²SCAN-D4": -1.5, "LC-ωPBE-D3(BJ)": -5.5, "ωB97M-V in C-PCM": -4.1}, "log10_of_the_dilute_rate_constant_from_the_separate_reactants_by_ωB97M-V_L_per_mol_s": -0.3}, {"celsius": 80, "barrier_by_ωB97M-V_kJ_per_mol": 95.3, "log10_of_the_rate_per_second_with_1_mol_per_L_of_etchant": {"ωB97M-V": -1.2, "PBE0-D3(BJ)": -1.0, "r²SCAN-D4": 0.6, "LC-ωPBE-D3(BJ)": -3.0, "ωB97M-V in C-PCM": -1.6}}], "net_reaction": {"about": "That bond's reaction with the neutral reagent, between separate molecules in the continuum with no explicit water, each at 1 mol/L but for water, which is pure. Against eight measured equilibria, ωB97M-V's net reactions are 28 kJ/mol (109%) too favourable for the four in which HF replaces a borate's OH, and 6 (47%) off on average for the rest. Against the NBS tables (Wagman et al., J. Phys. Chem. Ref. Data 11, Suppl. 2, 1982), ωB97M-V in SMD hydrates a lone HF 14 kJ/mol (43%) too weakly, and a water 4 kJ/mol (16%) too strongly, which by itself makes the side with HF too high.", "smiles": "F + F[Si](F)(F)C([SiH3])([SiH3])[SiH3] >> F[Si](F)(F)F + [SiH3]C([SiH3])[SiH3]", "free_energy_at_25_C_kJ_per_mol": {"ωB97M-V": -94.0, "PBE0-D3(BJ)": -88.4, "r²SCAN-D4": -102.6, "LC-ωPBE-D3(BJ)": -82.6, "CCSD(T)": -100.3, "ωB97M-V in C-PCM": -95.2}, "energy_without_thermal_terms_by_ωB97M-V_kJ_per_mol": -81.8}, "other_saddles_or_held_points": {"about": "These are the structures' own B3LYP-D4 energies, with no thermal terms, above the reactants' complex. None is on the paths above.", "list": [{"between": ["the products' complex", "an intermediate with the bond broken and a new group on the centre"], "is_a_saddle": true, "energy_kJ_per_mol": 41.8, "changing_bonds_ang": ["C–H 2.75"]}, {"between": ["the products' complex", "intermediate 2"], "is_a_saddle": true, "energy_kJ_per_mol": 56.5, "changing_bonds_ang": ["Si–C 2.92", "C–H 1.86"]}, {"between": ["intermediate 2", "an intermediate with the bond broken and a new group on the centre"], "is_a_saddle": true, "energy_kJ_per_mol": 57.7, "changing_bonds_ang": ["Si–C 3.44", "O–H 1.06", "O–H 1.43"]}]}, "starts_in_the_search": 8204, "doubts": ["Some of these results are doubtful; see the notes after them."], "series": ["SiF₃ bound to a bridging C, in which what changes is the group that leaves", "SiF₃–C(SiH₃)₃ with each etchant"], "structures_ang": {"the separate cluster": ["F -2.480 0.272 -1.456", "Si -1.012 -0.352 -1.519", "F -1.226 -1.911 -1.789", "F -0.364 0.227 -2.858", "C -0.025 -0.010 -0.039", "Si -1.071 -0.208 1.545", "Si 0.661 1.772 -0.063", "Si 1.462 -1.199 0.094", "H -1.973 -1.377 1.406", "H -1.872 1.018 1.771", "H -0.143 -0.420 2.680", "H 0.983 2.154 1.332", "H -0.359 2.695 -0.615", "H 1.887 1.824 -0.894", "H 2.467 -0.571 0.984", "H 1.019 -2.491 0.671", "H 2.049 -1.424 -1.248"], "the reactants' complex": ["F 0.171 -1.819 0.129", "Si 0.711 -0.685 -0.856", "F 1.461 -1.472 -2.025", "F 1.860 0.082 -0.061", "C -0.594 0.419 -1.460", "Si -1.629 -0.419 -2.827", "Si 0.146 2.021 -2.188", "Si -1.789 0.929 -0.062", "F 1.369 -0.680 3.292", "O 1.595 1.832 2.712", "O 2.870 -2.399 2.061", "O -1.055 -1.555 3.028", "H -1.843 -1.847 -2.492", "H -0.924 -0.310 -4.127", "H -2.933 0.281 -2.902", "H 1.386 1.708 -2.938", "H -0.859 2.612 -3.102", "H 0.450 2.972 -1.092", "H -2.757 -0.163 0.193", "H -1.024 1.227 1.171", "H -2.509 2.145 -0.511", "H 1.499 0.859 2.916", "H 1.075 1.965 1.906", "H 2.280 -1.738 2.523", "H 2.275 -2.896 1.482", "H -1.111 -1.856 2.110", "H -0.121 -1.214 3.120"], "held point 1": ["F 1.094 1.822 2.561", "Si 0.858 0.784 1.362", "F 2.254 0.768 0.587", "F 0.717 -0.607 2.123", "C -0.557 1.279 0.329", "Si -0.725 0.387 -1.358", "Si -2.216 1.031 1.241", "Si -0.465 3.136 -0.133", "F 0.967 -1.932 -0.470", "O 3.367 -2.206 0.454", "O -0.893 -3.099 0.906", "O 0.828 -2.827 -2.895", "H -1.583 1.299 -2.165", "H 0.574 0.272 -2.047", "H -1.444 -0.894 -1.226", "H -2.261 -0.304 1.883", "H -3.301 1.137 0.238", "H -2.389 2.084 2.272", "H 0.419 3.313 -1.310", "H -1.837 3.585 -0.468", "H 0.053 3.940 0.999", "H 2.439 -2.084 0.105", "H 3.661 -1.310 0.673", "H -0.182 -2.623 0.392", "H -1.358 -2.398 1.385", "H 1.096 -2.096 -3.470", "H 0.884 -2.456 -1.969"], "intermediate 1": ["F -0.613 1.605 0.270", "Si 0.085 0.160 -0.063", "F 1.722 0.021 -0.045", "F 0.209 0.658 -1.705", "C -0.988 -1.333 -0.439", "Si 0.121 -2.847 -0.635", "Si -2.179 -1.679 0.990", "Si -1.961 -1.104 -2.043", "F 0.115 -0.147 1.639", "O 1.628 3.135 -1.818", "O 2.609 3.304 0.801", "O 1.560 1.834 2.906", "H 0.938 -3.071 0.582", "H 1.030 -2.692 -1.798", "H -0.721 -4.052 -0.860", "H -3.282 -2.550 0.503", "H -1.518 -2.396 2.107", "H -2.793 -0.428 1.499", "H -2.990 -2.174 -2.142", "H -1.105 -1.218 -3.248", "H -2.673 0.198 -2.059", "H 0.952 2.372 3.436", "H 1.949 3.163 -0.888", "H 3.547 3.063 0.794", "H 2.219 2.771 1.536", "H 1.130 2.301 -1.878", "H 1.008 1.105 2.554"], "saddle 1": ["F -1.574 1.651 -0.696", "Si -0.280 0.610 -0.619", "F 1.375 0.482 -0.467", "F -0.037 0.890 -2.265", "C -0.961 -1.150 -0.668", "Si 0.455 -2.383 -0.525", "Si -2.135 -1.459 0.775", "Si -1.862 -1.473 -2.290", "F -0.314 0.856 1.078", "O 0.811 3.355 -0.427", "O 2.787 3.012 1.518", "O 1.842 0.715 2.728", "H 1.202 -2.214 0.746", "H 1.400 -2.266 -1.663", "H -0.090 -3.769 -0.540", "H -1.402 -1.615 2.056", "H -3.131 -0.369 0.919", "H -2.888 -2.722 0.548", "H -0.924 -1.582 -3.434", "H -2.856 -0.410 -2.583", "H -2.601 -2.762 -2.209", "H 2.367 -0.078 2.545", "H 0.071 3.788 0.023", "H 3.630 2.827 1.078", "H 2.546 2.169 1.974", "H 1.499 3.249 0.271", "H 1.068 0.648 2.128"], "intermediate 2": ["F -1.668 1.620 -0.572", "Si -0.186 0.800 -0.534", "F 1.453 0.363 -0.436", "F -0.024 1.015 -2.211", "C -0.902 -1.012 -0.641", "Si 0.478 -2.270 -0.483", "Si -2.109 -1.356 0.753", "Si -1.751 -1.298 -2.285", "F -0.246 0.843 1.198", "O 0.560 2.647 -0.387", "O 2.609 2.938 1.262", "O 1.915 0.778 2.800", "H 1.220 -2.154 0.798", "H 1.444 -2.216 -1.609", "H -0.092 -3.652 -0.499", "H -1.420 -1.604 2.047", "H -3.100 -0.270 0.957", "H -2.897 -2.591 0.471", "H -0.794 -1.399 -3.418", "H -2.749 -0.246 -2.610", "H -2.499 -2.589 -2.273", "H 2.438 -0.024 2.649", "H -0.109 3.290 -0.102", "H 3.452 2.802 0.803", "H 2.507 2.156 1.860", "H 1.349 2.757 0.229", "H 1.120 0.673 2.232"], "held point 2": ["F 1.529 -0.611 -1.910", "Si 0.060 0.077 -2.217", "F -0.560 -1.404 -2.581", "F 0.362 0.689 -3.693", "C -0.474 -1.298 0.920", "Si 1.135 -2.086 1.076", "Si -0.802 0.197 1.866", "Si -1.871 -2.304 0.387", "F -1.469 0.665 -2.001", "O 0.594 1.396 -1.182", "O 2.833 1.365 0.061", "O -0.869 3.324 -0.312", "H 2.276 -1.109 1.123", "H 1.448 -3.040 -0.032", "H 1.401 -2.912 2.312", "H 0.400 1.076 2.016", "H -1.288 0.035 3.285", "H -1.871 1.064 1.263", "H -1.473 -3.417 -0.529", "H -2.652 -3.014 1.466", "H -2.941 -1.529 -0.322", "H -1.379 3.763 -1.012", "H -0.016 2.150 -0.867", "H 1.495 1.399 -0.697", "H -1.537 2.938 0.280", "H 2.864 2.059 0.739", "H 2.807 0.527 0.561"], "intermediate 3": ["F -1.833 -4.665 -1.520", "Si -0.711 -3.493 -1.197", "F -0.577 -3.106 -2.764", "F 0.258 -4.546 -0.441", "C 0.032 1.952 0.062", "Si -0.659 3.376 0.948", "Si -0.866 1.363 -1.392", "Si 1.836 1.760 0.065", "F -1.743 -2.629 -0.297", "O -0.599 -0.006 2.064", "O 0.600 -2.252 -0.882", "O 1.156 -1.896 1.513", "H -0.039 3.557 2.297", "H -2.133 3.240 1.175", "H -0.517 4.726 0.301", "H -0.299 0.074 -1.914", "H -0.887 2.234 -2.617", "H -2.311 1.087 -1.118", "H 2.262 0.454 -0.527", "H 2.409 1.803 1.447", "H 2.645 2.782 -0.686", "H -1.492 -0.335 1.878", "H -0.410 0.683 1.330", "H 0.446 -1.372 -1.282", "H 0.886 -2.093 0.132", "H 2.041 -1.520 1.642", "H 0.506 -1.176 1.783"], "saddle 2": ["F 3.864 2.294 1.047", "Si 3.556 0.719 1.320", "F 2.385 0.335 2.382", "F 4.280 -0.517 0.547", "C -1.557 -1.013 -0.558", "Si -3.274 -1.438 -0.153", "Si -1.263 -0.190 -2.150", "Si -0.271 -2.134 0.047", "F 4.722 0.683 2.512", "O 0.665 2.514 0.054", "O 2.379 0.820 -0.014", "O -1.252 1.232 1.152", "H -3.430 -1.853 1.277", "H -3.907 -2.559 -0.929", "H -4.205 -0.284 -0.359", "H 0.149 0.281 -2.288", "H -1.507 -0.992 -3.398", "H -2.130 1.018 -2.329", "H -0.338 -2.358 1.524", "H 1.107 -1.608 -0.227", "H -0.221 -3.523 -0.528", "H 0.408 2.763 -0.849", "H -0.153 2.054 0.482", "H 1.943 -0.021 -0.246", "H 1.530 1.675 -0.002", "H -1.379 0.406 0.544", "H -2.103 1.696 1.142"], "the products' complex": ["F -0.908 -2.221 1.288", "Si 0.319 -1.793 2.290", "F 1.138 -3.212 1.883", "F 0.213 -2.313 3.842", "C -0.158 0.001 -1.271", "Si -1.805 -0.838 -1.606", "Si 1.311 -1.024 -1.823", "Si -0.122 1.750 -1.944", "F -0.617 -0.417 2.750", "O -1.276 1.993 1.707", "O 1.490 1.879 1.682", "O 1.578 -0.873 1.772", "H -1.694 -2.318 -1.577", "H -2.293 -0.455 -2.959", "H -2.820 -0.406 -0.614", "H 2.588 -0.318 -1.541", "H 1.236 -1.261 -3.290", "H 1.332 -2.343 -1.147", "H -0.046 1.735 -3.428", "H -1.352 2.488 -1.550", "H 1.055 2.492 -1.422", "H -1.200 1.066 2.015", "H -1.815 1.951 0.902", "H 1.899 2.160 0.850", "H 1.487 0.110 1.791", "H -0.069 0.094 -0.175", "H 0.530 2.074 1.576"]}, "notes_on_the_results": {"doubts": ["The highest point of the climb is held point 2, and no saddle, so the barrier is only a rough one."]}, "run_times": ["search by a learned potential (OrbMol-v2) plus a model of solvation (27 atoms): 577 s on 32 vCPUs (Intel Xeon).", "convergence of saddles, with the descents to their ends, by B3LYP-D4 in C-PCM water, in PySCF, 7 runs (27 atoms): 519 to 1,948 s each on 8 vCPUs (AMD EPYC, Intel Xeon).", "relaxation of the lowest candidates by B3LYP-D4 in C-PCM water, in PySCF, 6 runs (17 to 27 atoms): 91 to 1,423 s each on 8 vCPUs (AMD EPYC, Intel Xeon).", "vibrations by B3LYP-D4 in C-PCM water, in PySCF, 9 runs (27 atoms): 529 to 793 s each on 32 vCPUs (AMD EPYC, Intel Xeon).", "def2-TZVPD single points in PySCF, in four functionals in SMD water, and in ωB97M-V also in C-PCM and a vacuum, 13 runs (27 atoms): 424 to 688 s each on 8 vCPUs (AMD EPYC, Intel Xeon).", "search by a learned potential (OrbMol-v2) plus a model of solvation, 5 runs (10 to 27 atoms): 22 to 925 s each on 16 vCPUs (AMD EPYC, Intel Xeon).", "relaxed scan of a bond by B3LYP-D4 in C-PCM water, in PySCF (27 atoms): 696 s on 8 vCPUs (Intel Xeon).", "vibrations by B3LYP-D4 in C-PCM water, in PySCF (17 atoms): 284 s on 16 vCPUs (AMD EPYC).", "relaxation of the lowest candidates by B3LYP-D4 in C-PCM water, in PySCF, 4 runs (2 to 14 atoms): 12 to 149 s each on 4 vCPUs (AMD EPYC, Intel Xeon).", "vibrations by B3LYP-D4 in C-PCM water, in PySCF, 4 runs (2 to 14 atoms): 7 to 395 s each on 4 vCPUs (AMD EPYC, Intel Xeon).", "search by a learned potential (OrbMol-v2) plus a model of solvation, 2 runs (2 to 5 atoms): 11 to 22 s each on 4 vCPUs (AMD EPYC, Intel Xeon).", "def2-TZVPD single points in PySCF, in four functionals in SMD water, and in ωB97M-V also in C-PCM and a vacuum, 5 runs (2 to 17 atoms): 11 to 305 s each on 4 vCPUs (AMD EPYC, Intel Xeon)."]}